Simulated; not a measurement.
{"formula": "SrMn2(PO4)2", "space_group": "R-3", "property": "orbital make-up of the electronic states", "method": {"name": "r²SCAN+U (U = 1.7 eV on Mn), with Löwdin's projections of the states", "program": "our DFT code", "known_error": "In our tests on eleven compounds of Cr to Ni, VASP's U, which acts on other orbitals than our DFT code's, gave the d states 1 to 9 points more of the valence edge, in one made the lowest empty state another band's, and moved the d states' centre up by up to 0.4 eV and the anion's p down by up to 0.6 in the five where those were compared, while another choice of orbitals often changes a share by 10 to 60% of itself."}, "notes": ["Our DFT code projects the states on free atoms' orbitals, made orthogonal by Löwdin's method, and our own script averages over energy, so counts and shares are approximate.", "A shell's centre is the mean energy of the middle 80% of its filled states, over all its element's atoms, and its marks are the means around their 10% and 90% points. Its count includes its share of the bonds, so a formally empty shell has one too.", "What a shell has below the lowest energy that is counted, as in the 2s bands of N, O and F, is left out, so its count can be short.", "Energies are from the valence-band top, and states are counted down to −12 eV. A shell may have gaps between its marks, so its centre is a mean and needn't be a level. Weight in a distant band can pull a mark far out, and the centre too.", "The U lowers the filled states of the shell that it acts on and raises the empty ones, so these figures depend on its size.", "The shares of the highest filled and the lowest empty state are means over any states that are degenerate with them. Those within 0.3 eV can differ, since a flatter band nearby can outweigh that state.", "The rest of the states lies in shells that aren't named, such as most elements' outer s, or in no orbital, as between the atoms. At the lowest empty state it is so large that the named shells are a poor description. Most metals' empty p shells aren't projected on, so their neighbours' counts and shares take in part of that weight.", "The empty d shell of Sr is projected on for the shares, and not for the counts.", "The d shell of Sr is wide enough to take in part of the neighbours' states, so its weight in the filled states can be too high.", "The remaining notes are on the crystal's structure and ground state.", "In our tests on oxides of divalent Mn or Ni, the gap in r²SCAN with a U was mostly too narrow, by up to 1.8 eV.", "r²SCAN+U can choose the wrong magnetic order, or give one to a crystal that really has none."], "caution": "The crystal's structure or ground state is in some doubt; see the notes after the results.", "values": {"filled_shells": {"Mn 3d": {"electrons_per_atom": 5.2, "centre_eV": -2.16, "lower_mark_eV": -5.0, "upper_mark_eV": -0.2}, "P 3p": {"electrons_per_atom": 1.1, "centre_eV": -5.77, "lower_mark_eV": -7.0, "upper_mark_eV": -2.8}, "O 2p": {"electrons_per_atom": 5.1, "centre_eV": -3.57, "lower_mark_eV": -7.1, "upper_mark_eV": -1.0}}, "shares_within_0.3_eV_of_the_valence_band_top_percent": {"Mn 3d": 48, "O 2p": 47, "the rest": 4}, "shares_within_0.3_eV_of_the_conduction_band_bottom_percent": {"Mn 3d": 67, "O 2p": 3, "Sr 4d": 1, "P 3p": 1, "the rest": 29}, "shares_of_the_highest_filled_state_percent": {"O 2p": 48, "Mn 3d": 48, "the rest": 4}, "shares_of_the_lowest_empty_state_percent": {"O 2p": 3, "Mn 3d": 2, "the rest": 95}}, "structure": {"cell": {"a": 4.964, "c": 21.474}, "sites": [["Sr", "3a", 0, 0, 0], ["Mn", "6c", 0, 0, 0.1782], ["P", "6c", 0, 0, 0.4164], ["O", "6c", 0, 0, 0.3463], ["O", "18f", 0.0233, 0.3884, 0.2255]], "relaxed_in": "r²SCAN+U (U = 1.7 eV on Mn)", "starting_structure": "a calculated one from the Open Quantum Materials Database"}, "ground_state": {"method": "r²SCAN+U", "program": "our DFT code", "energy_above_hull_meV_per_atom": 36, "magnetic_order": "antiferromagnetic"}, "notes_on_the_results": {"notes": ["The remaining notes are on the crystal's structure and ground state.", "The crystal lies 36 meV per atom above another structure of this formula, one from the Materials Project in space group P-1."]}, "run_times": {"this_property": ["Our DFT code, r²SCAN+U single point with density of states, 2 runs (13 atoms, 6×6×6 k-mesh, 13×13×13 k-mesh for the density of states, spin-polarised): 78 to 81 s each on 16 vCPUs (AMD EPYC).", "Of these, the runs added for the analysis of the shells (methods run: r²SCAN+U) used 22 vCPU-minutes.", "Of these, the runs added for the analysis of the band edges (methods run: r²SCAN+U) used 21 vCPU-minutes.", "A calculation may also rest on runs that weren't added for it."]}}